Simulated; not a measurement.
{"series": "Guests put into the same voids of amorphous Ir₄₅Ta₅₅, in which only the guest changes", "guest": "V", "host": "amorphous Ir₄₅Ta₅₅", "what": "One extra V atom, put in turn into each cell's roomiest void and the roomiest that lies 4.5 Å or more from that, and the lowest way that was found out of the place in which it comes to rest. That can be the site of a host atom, which it has pushed away. These are single hops, often uphill or with neighbours moving too, and not a path across the film.", "method": "Plane-wave PAW DFT in our DFT code, in neutral cells at the host's own lattice, with a Gaussian smearing of 0.1 eV and no vibrational terms. r²SCAN relaxed the atoms to about 0.025 eV/Å, and ran climbing-image elastic bands to 0.06, at the one k-point (¼, ¼, ¼) and without the program's default test that a top has only one unstable direction. Its energies are single points with a search for lower electronic states, on a shifted 2×2×2 mesh, with a smooth cutoff centred on 570 eV, and are extrapolated to no smearing. PBEsol and RPBE have the same structures, scaled to the host's volume in that functional, with no relaxation or search of their own, so a very low barrier can come out negative. They start from r²SCAN's state, or for a foreign guest from V to Ni afresh, with a moment on it.", "search": "The learned potential PET-MAD-S 1.6 let the guest fall, up to six times, to any lower state that it found within 2 Å or behind a barrier under 0.3 eV. It then pulled it in up to 16 directions until it rested in a well 2 Å or more away, and relaxed up to six of those paths. r²SCAN ran up to four of the lowest. From r²SCAN's start, another learned potential then made bands to up to 32 points around the guest, and r²SCAN ran up to three of the lowest. Where r²SCAN met a lower start, both searches proposed again from there, for up to six rounds in all. r²SCAN's lowest band from the last start that moves the guest 1.8 Å or more is given, with any that ends in a well preferred.", "definitions": "The solution energy is the cell's with the guest, less the host's and that of an atom of the guest's element. Where the host relaxed to a lower state once the guest was taken out, that state is the reference (host_settled_by_eV). The barrier is the path's top over its start, and the top over the element is the sum of those two. Any settling of the glass along the path counts in its top and end. An element's reference is its crystal, relaxed in each functional: body-centred cubic V. A rate is (kT/h) exp(−barrier/kT), with that prefactor assumed, for a guest that is already at the start. It ignores the hop back, and so is no rate of diffusion. Neighbours lie within 0.45 Å of the sum of the two covalent radii. Charges and volumes are Bader's, and are null where the program warned of unstable basins at or beside the guest, and for Be, whose charges proved erratic. Moments are Hirshfeld's, and in a host that is otherwise no magnet a small one on the cell alone may be an artefact. atoms_near lists those within 3.6 Å of the guest, by their x, y and z from it in Å. band is at the one k-point, and gives each image's distance of the guest from its start in Å, and its energy in eV. Of the other bands, an unfinished one was usually stopped as too high, so its top is no saddle, and one to no well ends under 0.05 eV below its top. band's_warnings are the program's own codes. estimated_change_at_a_relaxed_volume_eV comes from the pressures and the bulk modulus, and isn't included in any value.", "lab_check": "This missed its check. In 16 scored cases in glasses of metals alone, the main method's mean barrier was on average 48% from the measured activation energy of diffusion (Hahn et al., 1987; Dörner and Mehrer, 1991; Sharma et al., 1994; Faupel et al., 2003; Rigoni et al., 2024), and too low in all, where our mark was 20%. So these single hops' barriers and rates shouldn't be taken for those of long-range diffusion. Changes between guests in one glass were off by a mean of 0.18 eV, or 65% of their measured size, and 8 of the 8 over 0.3 eV had the right sign. Ag's mean barrier in CuZr was 32% over a doubtful measurement that we had set aside beforehand. No solution energy was checked.", "known_errors": "Sites differ, so in nitrides and carbides a case's mean solution energy has a standard error of about 0.24 eV (34% of its typical size), and its mean barrier one of 0.23 eV (18%). In other hosts those are 0.16 eV (26%) and 0.18 eV (16%). A missed path leaves a barrier too high, and a missed site leaves a solution energy too high and usually its barrier too low. A settling of the glass that no run exposed counts as binding, and leaves a solution energy too low. The later rounds of the search lowered the first round's top by over 0.1 eV in 161 of 791 voids. In 5% of hops the motion across the top is chiefly the host's, so the barrier of the guest's own step may differ. In 15 cases, a search twice as hard from another seed moved 90 solution energies by a mean of 0.24 eV (31% of their mean size): 22 down and 14 up by over 0.1 eV, and at worst by 2.0. It moved 88 barriers by a mean of 0.29 eV (22% of their mean size): 22 down and 24 up by over 0.1 eV, and at worst by 2.5. It moved those 15 cases' mean barriers by a mean of 0.16 eV (12% of their mean size). Going from the one k-point to the mesh moved 1309 barriers of voids and vacancies by a mean of 0.05 eV (5% of their mean size), and a 3×3×3 mesh then moved 16 voids' barriers by a mean of 0.02 eV (1% of their mean size). VASP's r²SCAN, on the same structures, differed from 23 barriers by a mean of 0.005 eV (0.5% of their mean size). The test of a top's order left 13 voids' barriers unchanged, 12 of them in metallic glasses. Three more, in trial cells of nitrides, gave no comparison, as the repeat found a lower start. No larger cell was tried.", "the_host": {"cells": "3 periodic cells with no surface, chosen from four or five for a low energy and no strong Bragg peak, though so small a cell can be partly ordered or demixed. Learned potentials quenched them from the melt (NEP89, under 1 GPa, at about 40 and 100 K/ps; PET-MAD-S 1.6 at about 70 K/ps). The learned PET-MAD-S 1.6 annealed each briefly and kept whichever of 630 or more local disturbances, swaps of unlike atoms among them, lowered it, and r²SCAN relaxed it to about zero stress. Such a glass can still settle further, and a deposited film can be more porous, less pure or crystalline.", "atoms_in_a_cell": {"Ir": 45, "Ta": 55}, "in_r²SCAN_without_spin": {"density_g_cm3": 18.39, "one_cell's_rough_bulk_modulus_GPa": 260, "states_at_the_Fermi_level_per_eV_and_atom": 0.63, "mean_Bader_charges_e": {"Ir": -1.43, "Ta": 1.17}}}, "over_the_voids": {"solution_energy_eV": {"count": 6, "mean": {"r²SCAN": 0.1, "PBEsol": -0.02, "RPBE": 0.1}, "r²SCAN's_range": [-0.49, 0.79], "r²SCAN's_standard_error": 0.18, "methods'_agreement_beyond_0.05_eV": {"on_each_member's_sign": {"agree": 5, "disagree": 1}, "on_each_pair's_order": {"agree": 13, "disagree": 0, "too_close_to_tell": 2}}}, "barrier_eV": {"count": 6, "mean": {"r²SCAN": 1.31, "PBEsol": 1.29, "RPBE": 1.21}, "r²SCAN's_range": [2.45], "r²SCAN's_standard_error": 0.25, "methods'_agreement_beyond_0.05_eV": {"on_each_member's_sign": {"agree": 6, "disagree": 0}, "on_each_pair's_order": {"agree": 12, "disagree": 2, "too_close_to_tell": 1}}}, "top_over_the_element_eV": {"count": 6, "mean": {"r²SCAN": 1.41, "PBEsol": 1.27, "RPBE": 1.31}, "r²SCAN's_range": [0.57, 2.35], "r²SCAN's_standard_error": 0.25, "methods'_agreement_beyond_0.05_eV": {"on_each_member's_sign": {"agree": 6, "disagree": 0}, "on_each_pair's_order": {"agree": 13, "disagree": 2}}}}, "voids": [{"cell": 1, "took_the_site_of_a_host_atom": "Ir", "solution_energy_eV": {"r²SCAN": 0.79, "RPBE": 0.76}, "barrier_eV": {"r²SCAN": 0.96, "PBEsol": 0.89, "RPBE": 0.9}, "top_over_the_element_eV": {"r²SCAN": 1.75, "PBEsol": 1.59, "RPBE": 1.66}, "end_over_start_eV": {"r²SCAN": 0.3, "PBEsol": 0.22, "RPBE": 0.31}, "log10_of_the_hop's_rate_per_s": {"100 °C": {"r²SCAN": -0.1, "PBEsol": 0.9, "RPBE": 0.7, "spread": 1.0}, "400 °C": {"r²SCAN": 5.9, "PBEsol": 6.5, "RPBE": 6.4, "spread": 0.6}}, "in_r²SCAN": {"start's_distance_from_the_void_Å": 1.3, "at_the_start": {"neighbours": {"Ir": {"count": 2, "shortest_Å": 2.42, "mean_Å": 2.85}, "Ta": {"count": 10, "shortest_Å": 2.41, "mean_Å": 2.94}}, "charge_e": 0.45, "volume_Å³": 12.3, "moment_μB": 0.0, "atoms_near": "Ta 0.01 -0.08 2.41; Ir -0.55 1.75 -1.57; Ta -0.53 -1.77 -1.85; Ta 1.82 0.14 -2.09; Ta 2.59 0.52 1.05; Ta -2.03 -2.09 0.67; Ta -2.61 -0.04 -1.59; Ta -1.10 2.70 0.96; Ta 0.68 -3.00 0.51; Ta 1.60 2.78 -0.25; Ir 2.69 -1.76 -0.59; Ta -3.03 0.57 1.21"}, "host_atoms_displaced_over_1_Å_at_the_start": {"Ir": 1}, "rise_in_the_cell's_pressure_on_insertion_GPa": 1.81, "estimated_change_at_a_relaxed_volume_eV": {"solution_energy": -0.07, "barrier": -0.01}, "at_the_top": {"neighbours": {"Ir": {"count": 3, "shortest_Å": 2.36, "mean_Å": 2.55}, "Ta": {"count": 7, "shortest_Å": 2.45, "mean_Å": 2.81}}, "charge_e": 0.45, "volume_Å³": 11.0, "moment_μB": 0.0, "atoms_near": "Ir 1.56 -1.64 -0.67; Ir -2.05 1.07 -0.49; Ta 0.50 0.59 -2.33; Ta 1.72 1.01 1.52; Ta -1.28 0.47 2.21; Ta -0.59 -2.67 0.50; Ta -1.79 -1.37 -1.82; Ta 0.25 2.89 -0.21; Ir 0.95 -1.46 2.36; Ta 3.37 0.44 -1.00"}, "moving_most_across_the_top": "Ta, 2.5 Å from the guest", "at_the_end": {"neighbours": {"Ir": {"count": 6, "shortest_Å": 2.66, "mean_Å": 2.97}, "Ta": {"count": 7, "shortest_Å": 2.63, "mean_Å": 2.97}}, "charge_e": 0.78, "volume_Å³": 11.6, "moment_μB": 0.6, "cell's_moment_μB": 0.4, "moment's_size_in_each_method_μB": {"r²SCAN": 0.5, "PBEsol": 0.0, "RPBE": 0.0}}, "jump_Å": 2.66, "neighbours_left_behind": 6, "other_atoms_that_moved_over_1_Å": ["Ta 2.3", "Ir 1.8"], "band": [[0.0, 0.0], [0.4, 0.2], [0.8, 0.8], [1.1, 0.84], [1.4, 1.01], [1.6, 0.96], [1.9, 0.86], [2.4, 0.59], [2.7, 0.34]], "other_bands'_tops_eV": ["1.01", "2.41 (unfinished)", "2.78 (unfinished)"], "moved_with_spin": false, "rise_in_the_cell's_pressure_from_start_to_top_GPa": 0.1}}, {"cell": 1, "solution_energy_eV": {"r²SCAN": 0.1, "PBEsol": -0.08, "RPBE": 0.14}, "barrier_eV": {"r²SCAN": 1.21, "PBEsol": 1.22, "RPBE": 1.12}, "top_over_the_element_eV": {"r²SCAN": 1.3, "PBEsol": 1.15, "RPBE": 1.26}, "end_over_start_eV": {"r²SCAN": 0.69, "PBEsol": 0.83, "RPBE": 0.69}, "log10_of_the_hop's_rate_per_s": {"100 °C": {"r²SCAN": -3.4, "PBEsol": -3.6, "RPBE": -2.2, "spread": 1.4}, "400 °C": {"r²SCAN": 4.1, "PBEsol": 4.0, "RPBE": 4.8, "spread": 0.8}}, "in_r²SCAN": {"start's_distance_from_the_void_Å": 0.8, "at_the_start": {"neighbours": {"Ir": {"count": 5, "shortest_Å": 2.65, "mean_Å": 2.8}, "Ta": {"count": 8, "shortest_Å": 2.4, "mean_Å": 2.93}}, "charge_e": 0.54, "volume_Å³": 10.7, "moment_μB": 0.0}, "host_atoms_displaced_over_1_Å_at_the_start": {}, "rise_in_the_cell's_pressure_on_insertion_GPa": 1.27, "estimated_change_at_a_relaxed_volume_eV": {"solution_energy": -0.03, "barrier": -0.02}, "at_the_top": {"neighbours": {"Ir": {"count": 2, "shortest_Å": 2.72, "mean_Å": 2.83}, "Ta": {"count": 7, "shortest_Å": 2.35, "mean_Å": 2.7}}, "charge_e": 0.27, "volume_Å³": 12.0, "moment_μB": 0.0, "atoms_near": "Ta -0.83 -2.18 0.29; Ta -0.37 0.97 2.24; Ta 0.71 1.23 -2.13; Ta 2.25 1.19 0.36; Ta 1.98 -1.40 -1.12; Ir -0.43 -1.29 -2.35; Ta -2.71 0.31 0.41; Ir 0.45 2.89 0.24; Ir 0.39 -1.86 2.81; Ir -2.14 -1.17 2.51; Ta -2.29 0.70 -2.63; Ir -2.89 -1.62 -1.40"}, "moving_most_across_the_top": "the guest", "at_the_end": {"neighbours": {"Ir": {"count": 5, "shortest_Å": 2.77, "mean_Å": 3.01}, "Ta": {"count": 7, "shortest_Å": 2.31, "mean_Å": 2.7}}, "charge_e": 0.34, "volume_Å³": 11.6, "moment_μB": 0.0}, "jump_Å": 2.12, "neighbours_left_behind": 5, "other_atoms_that_moved_over_1_Å": [], "band": [[0.0, 0.0], [0.4, 0.19], [0.8, 0.84], [1.3, 1.25], [1.6, 1.16], [1.9, 0.86], [2.1, 0.69]], "other_bands'_tops_eV": ["2.30 (unfinished)", "2.30 (unfinished)", "2.39 (unfinished)", "2.45 (unfinished)", "2.84 (unfinished)"], "moved_with_spin": true, "rise_in_the_cell's_pressure_from_start_to_top_GPa": 0.37}}, {"cell": 2, "solution_energy_eV": {"r²SCAN": -0.49, "RPBE": -0.46}, "barrier_eV": {"r²SCAN": 1.06, "PBEsol": 1.2, "RPBE": 0.99}, "top_over_the_element_eV": {"r²SCAN": 0.57, "PBEsol": 0.59, "RPBE": 0.53}, "end_over_start_eV": {"r²SCAN": 0.79, "PBEsol": 0.87, "RPBE": 0.72}, "log10_of_the_hop's_rate_per_s": {"100 °C": {"r²SCAN": -1.5, "PBEsol": -3.3, "RPBE": -0.5, "spread": 2.8}, "400 °C": {"r²SCAN": 5.2, "PBEsol": 4.2, "RPBE": 5.7, "spread": 1.5}}, "in_r²SCAN": {"start's_distance_from_the_void_Å": 0.3, "at_the_start": {"neighbours": {"Ir": {"count": 5, "shortest_Å": 2.44, "mean_Å": 2.62}, "Ta": {"count": 6, "shortest_Å": 2.56, "mean_Å": 2.84}}, "charge_e": 0.86, "volume_Å³": 10.3, "moment_μB": 1.1, "cell's_moment_μB": 1.6, "moment's_size_in_each_method_μB": {"r²SCAN": 1.1, "PBEsol": 0.0, "RPBE": 0.3}, "atoms_near": "Ir 1.34 2.03 0.09; Ta -0.45 -0.72 -2.42; Ir 2.43 -0.49 0.69; Ir -0.26 -1.26 2.28; Ir -1.63 -2.07 -0.09; Ta -2.20 0.39 1.48; Ta -1.02 2.47 -0.91; Ir -2.63 0.28 -1.01; Ta 2.24 0.26 -1.87; Ta 0.93 -2.76 0.53; Ta 0.89 1.03 2.77"}, "host_atoms_displaced_over_1_Å_at_the_start": {}, "rise_in_the_cell's_pressure_on_insertion_GPa": 1.58, "estimated_change_at_a_relaxed_volume_eV": {"solution_energy": -0.04, "barrier": -0.06}, "at_the_top": {"neighbours": {"Ir": {"count": 6, "shortest_Å": 2.49, "mean_Å": 2.76}, "Ta": {"count": 5, "shortest_Å": 2.42, "mean_Å": 2.83}}, "charge_e": 0.78, "volume_Å³": 10.3, "moment_μB": 0.0, "atoms_near": "Ta 0.63 -1.57 1.73; Ir 1.73 1.02 1.47; Ir -2.37 -0.57 0.53; Ta -1.30 1.14 -1.81; Ir -1.13 -1.88 -1.35; Ir 1.08 -0.84 -2.27; Ta 1.65 1.84 -1.26; Ta 2.76 -0.90 -0.17; Ir -0.91 0.17 2.90; Ir 0.35 3.26 0.52; Ta 1.17 -3.32 -0.43"}, "moving_most_across_the_top": "Ta, 2.4 Å from the guest", "at_the_end": {"neighbours": {"Ir": {"count": 5, "shortest_Å": 2.48, "mean_Å": 2.62}, "Ta": {"count": 6, "shortest_Å": 2.54, "mean_Å": 2.92}}, "charge_e": 0.89, "volume_Å³": 10.3, "moment_μB": 0.0}, "jump_Å": 2.05, "neighbours_left_behind": 5, "other_atoms_that_moved_over_1_Å": ["Ta 1.3"], "band": [[0.0, 0.0], [0.0, 0.01], [0.1, 0.01], [1.1, 0.75], [1.8, 1.01], [2.0, 0.75], [2.0, 0.71]], "band's_warnings": ["neb_end_point"], "other_bands'_tops_eV": ["3.19", "3.29", "2.30 (to no well)", "3.19 (unfinished)", "2.27 (unfinished)"], "moved_with_spin": true, "rise_in_the_cell's_pressure_from_start_to_top_GPa": 0.77}}, {"cell": 2, "took_the_site_of_a_host_atom": "Ir", "solution_energy_eV": {"r²SCAN": -0.09, "PBEsol": -0.34, "RPBE": -0.15}, "barrier_eV": {"r²SCAN": 2.45, "PBEsol": 2.8, "RPBE": 2.44}, "top_over_the_element_eV": {"r²SCAN": 2.35, "PBEsol": 2.46, "RPBE": 2.29}, "end_over_start_eV": {"r²SCAN": -0.1, "PBEsol": 0.15, "RPBE": 0.04}, "log10_of_the_hop's_rate_per_s": {"100 °C": {"r²SCAN": -20.1, "PBEsol": -24.9, "RPBE": -20.1, "spread": 4.8}, "400 °C": {"r²SCAN": -5.2, "PBEsol": -7.8, "RPBE": -5.1, "spread": 2.7}}, "in_r²SCAN": {"start's_distance_from_the_void_Å": 2.5, "at_the_start": {"neighbours": {"Ir": {"count": 3, "shortest_Å": 2.44, "mean_Å": 2.69}, "Ta": {"count": 8, "shortest_Å": 2.51, "mean_Å": 2.86}}, "charge_e": 0.64, "volume_Å³": 11.3, "moment_μB": 0.0, "atoms_near": "Ir -0.71 0.15 -2.33; Ta -1.59 -0.32 1.91; Ir 0.51 -2.51 0.30; Ta 0.57 1.71 2.05; Ta 1.44 -1.36 -1.88; Ta 1.37 -1.15 2.24; Ta 1.11 2.51 -0.85; Ta -1.71 2.38 0.37; Ir -3.02 0.35 -0.36; Ta -2.02 -2.26 -0.56; Ta 3.01 0.62 0.67; Ir 2.30 0.96 -2.57"}, "host_atoms_displaced_over_1_Å_at_the_start": {"Ir": 2}, "rise_in_the_cell's_pressure_on_insertion_GPa": 1.48, "estimated_change_at_a_relaxed_volume_eV": {"solution_energy": -0.03, "barrier": -0.13}, "at_the_top": {"neighbours": {"Ir": {"count": 3, "shortest_Å": 2.35, "mean_Å": 2.6}, "Ta": {"count": 7, "shortest_Å": 2.41, "mean_Å": 2.91}}, "charge_e": 0.54, "volume_Å³": 11.6, "moment_μB": 0.7, "cell's_moment_μB": 0.9, "moment's_size_in_each_method_μB": {"r²SCAN": 0.7, "PBEsol": 0.0, "RPBE": 0.0}, "atoms_near": "Ir 0.03 2.13 -1.00; Ta -1.76 -1.50 0.66; Ta 2.08 1.11 0.85; Ir 1.15 -1.41 1.76; Ta -0.44 -1.47 -2.11; Ir -2.41 1.37 0.93; Ta -0.64 0.49 2.83; Ta -2.53 0.44 -1.51; Ta 1.60 -2.78 -0.40"}, "moving_most_across_the_top": "the guest", "at_the_end": {"neighbours": {"Ir": {"count": 6, "shortest_Å": 2.5, "mean_Å": 2.74}, "Ta": {"count": 6, "shortest_Å": 2.63, "mean_Å": 2.89}}, "charge_e": 0.99, "volume_Å³": 10.2, "moment_μB": 1.3, "cell's_moment_μB": 1.7, "moment's_size_in_each_method_μB": {"r²SCAN": 1.3, "PBEsol": 0.0, "RPBE": 0.7}}, "jump_Å": 2.9, "neighbours_left_behind": 8, "other_atoms_that_moved_over_1_Å": ["Ta 2.5", "Ir 1.0"], "band": [[0.0, 0.0], [0.1, 0.02], [0.0, 0.18], [0.2, 0.79], [0.8, 1.67], [1.3, 2.33], [1.8, 2.41], [2.5, 1.52], [2.8, 0.87], [2.9, 0.34], [2.9, -0.04]], "band's_warnings": ["neb_end_point"], "other_bands'_tops_eV": ["3.44 (unfinished)", "3.89 (unfinished)", "4.24 (unfinished)"], "moved_with_spin": true, "rise_in_the_cell's_pressure_from_start_to_top_GPa": 1.6}}, {"cell": 3, "barrier_eV": {"PBEsol": 0.67, "RPBE": 0.62}, "end_over_start_eV": {"RPBE": 0.58}, "log10_of_the_hop's_rate_per_s": {"100 °C": {"r²SCAN": 3.5, "PBEsol": 3.9, "RPBE": 4.5, "spread": 1.0}, "400 °C": {"r²SCAN": 7.9, "PBEsol": 8.1, "RPBE": 8.5, "spread": 0.6}}, "in_r²SCAN": {"start's_distance_from_the_void_Å": 0.7, "at_the_start": {"neighbours": {"Ir": {"count": 4, "shortest_Å": 2.44, "mean_Å": 2.55}, "Ta": {"count": 7, "shortest_Å": 2.72, "mean_Å": 3.05}}, "charge_e": 0.92, "volume_Å³": 10.7, "moment_μB": 0.0, "atoms_near": "Ir -1.87 1.56 -0.03; Ir 1.31 -2.06 0.08; Ir 0.00 -0.95 -2.29; Ta -2.33 -1.23 -0.68; Ta 2.45 0.73 0.96; Ir 0.78 -0.31 2.74; Ta 0.45 2.93 0.08; Ta -1.01 -2.03 1.95; Ta -1.22 1.30 2.45; Ta 2.63 -0.73 -1.82; Ir 2.48 2.05 -1.47; Ir -3.13 -0.30 1.69"}, "host_atoms_displaced_over_1_Å_at_the_start": {"Ir": 2, "Ta": 1}, "rise_in_the_cell's_pressure_on_insertion_GPa": 2.17, "estimated_change_at_a_relaxed_volume_eV": {"solution_energy": -0.09, "barrier": 0.0}, "at_the_top": {"neighbours": {"Ir": {"count": 4, "shortest_Å": 2.39, "mean_Å": 2.58}, "Ta": {"count": 7, "shortest_Å": 2.56, "mean_Å": 3.07}}, "charge_e": 0.92, "volume_Å³": 11.0, "moment_μB": 0.7, "cell's_moment_μB": 0.6, "moment's_size_in_each_method_μB": {"r²SCAN": 0.7, "PBEsol": 0.0, "RPBE": 0.0}, "atoms_near": "Ir -0.02 -2.25 -0.80; Ir -1.93 0.35 1.40; Ta 0.51 1.95 1.58; Ir 2.45 1.03 -0.18; Ta 1.27 0.34 -2.52; Ir -1.71 2.20 -0.57; Ta -2.49 -0.18 -1.47; Ta 2.55 -1.80 -0.39; Ta 2.24 -0.34 2.30; Ta -2.27 -2.23 0.72; Ir -0.88 -1.18 -3.11; Ta 0.53 3.19 -1.42"}, "moving_most_across_the_top": "the guest", "at_the_end": {"neighbours": {"Ir": {"count": 6, "shortest_Å": 2.44, "mean_Å": 2.74}, "Ta": {"count": 6, "shortest_Å": 2.71, "mean_Å": 3.02}}, "charge_e": 0.99, "volume_Å³": 10.4, "moment_μB": 0.0}, "jump_Å": 2.2, "neighbours_left_behind": 5, "other_atoms_that_moved_over_1_Å": [], "band": [[0.0, 0.0], [0.4, 0.08], [0.8, 0.2], [1.1, 0.39], [1.4, 0.63], [1.8, 0.72], [2.2, 0.62]], "other_bands'_tops_eV": ["0.73", "1.16 (unfinished)", "1.23 (unfinished)", "1.81 (unfinished)"], "moved_with_spin": true, "rise_in_the_cell's_pressure_from_start_to_top_GPa": 0.05}}, {"cell": 3, "solution_energy_eV": {"r²SCAN": -0.11, "PBEsol": -0.11, "RPBE": -0.07}, "barrier_eV": {"r²SCAN": 1.48, "PBEsol": 0.97, "RPBE": 1.2}, "top_over_the_element_eV": {"r²SCAN": 1.37, "PBEsol": 0.86, "RPBE": 1.13}, "end_over_start_eV": {"r²SCAN": 1.31, "PBEsol": 0.84, "RPBE": 1.05}, "log10_of_the_hop's_rate_per_s": {"100 °C": {"r²SCAN": -7.0, "PBEsol": -0.2, "RPBE": -3.4, "spread": 6.8}, "400 °C": {"r²SCAN": 2.1, "PBEsol": 5.9, "RPBE": 4.1, "spread": 3.8}}, "in_r²SCAN": {"start's_distance_from_the_void_Å": 0.6, "at_the_start": {"neighbours": {"Ir": {"count": 4, "shortest_Å": 2.33, "mean_Å": 2.5}, "Ta": {"count": 8, "shortest_Å": 2.58, "mean_Å": 3.01}}, "charge_e": 0.88, "volume_Å³": 9.9, "moment_μB": 0.0, "atoms_near": "Ir -1.44 1.73 0.61; Ir -1.17 -1.93 -0.89; Ir 1.14 -1.88 1.08; Ta -0.93 1.26 -2.05; Ta 1.12 2.51 -0.25; Ta 0.46 0.79 2.64; Ir 1.85 0.62 -2.01; Ta 1.36 -1.86 -1.65; Ta 2.80 0.29 0.73; Ta -3.20 -0.24 -0.58; Ta -1.65 -2.55 1.56; Ta -2.40 0.32 2.52"}, "host_atoms_displaced_over_1_Å_at_the_start": {}, "rise_in_the_cell's_pressure_on_insertion_GPa": 2.09, "estimated_change_at_a_relaxed_volume_eV": {"solution_energy": -0.08, "barrier": 0.06}, "at_the_top": {"neighbours": {"Ir": {"count": 5, "shortest_Å": 2.35, "mean_Å": 2.61}, "Ta": {"count": 6, "shortest_Å": 2.49, "mean_Å": 2.99}}, "charge_e": 0.9, "volume_Å³": 10.2, "moment_μB": 0.0}, "moving_most_across_the_top": "the guest", "at_the_end": {"neighbours": {"Ir": {"count": 6, "shortest_Å": 2.35, "mean_Å": 2.8}, "Ta": {"count": 7, "shortest_Å": 2.47, "mean_Å": 3.13}}, "charge_e": 0.96, "volume_Å³": 10.2, "moment_μB": 0.0}, "jump_Å": 2.32, "neighbours_left_behind": 4, "other_atoms_that_moved_over_1_Å": ["Ta 1.8", "Ir 1.5", "Ta 1.1", "Ir 1.1", "Ir 1.0"], "band": [[0.0, 0.0], [0.0, 0.08], [0.1, 0.3], [0.1, 0.38], [0.3, 0.48], [0.8, 0.92], [1.2, 1.12], [1.6, 1.43], [1.9, 1.49], [2.1, 1.36], [2.3, 1.24]], "other_bands'_tops_eV": ["1.53", "1.57", "1.79 (unfinished)", "1.88 (unfinished)", "2.53 (unfinished)"], "proposed_paths_that_gave_no_band": 1, "moved_with_spin": false, "rise_in_the_cell's_pressure_from_start_to_top_GPa": -1.0}}], "run_times": ["a search for paths on the learned potential PET-MAD-S 1.6 (101 atoms): 3,676 s on 16 vCPUs (AMD EPYC).", "r²SCAN relaxations and elastic bands in our DFT code, for a guest in a void, 12 runs (101 atoms): 65 to 536 s each on one H100.", "searches for saddles and their ends with a learned potential, and not DFT, 6 runs (101 atoms): 26 to 137 s each on one shared H100.", "searches for lower electronic states, and single points in r²SCAN, PBEsol and RPBE, in our DFT code, 7 runs (100 to 101 atoms): 60 to 256 s each on one H100.", "r²SCAN relaxation of an element's crystal in our DFT code (1 atoms): 15 s on 8 vCPUs (AMD EPYC 9755).", "PBEsol relaxation of an element's crystal in our DFT code (1 atoms): 15 s on 8 vCPUs (Intel Xeon).", "RPBE relaxation of an element's crystal in our DFT code (1 atoms): 24 s on 8 vCPUs (Intel Xeon).", "searches for lower electronic states, and single points in r²SCAN, PBEsol and RPBE, in our DFT code, 2 runs (100 atoms): 58 to 59 s each on one H200."]}